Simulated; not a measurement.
{"formula": "Ti4C3O", "space_group": "Cmmm", "property": "electron–phonon coupling and superconductivity", "method": {"name": "Harmonic phonons and their coupling to the electrons by linear response in r²SCAN, without spin–orbit coupling, and then the isotropic Eliashberg equations, with an assumed μ* of 0.13, the conventional value (arXiv:cond-mat/9604124), which we take at the phonons' root mean square energy", "program": "dft", "known_error": "In our tests on 39 superconductors it gave 0.3 to 5.5 times the measured transition temperature, and typically 1.3 times, on 20 its λ was typically 1.5 times the value inferred from experiment, and a few metals that hardly superconduct, or don't, got transitions of up to 12 K."}, "notes": ["The mesh of phonons stands for a supercell 12 Å wide. The electrons' smearing of 0.4 eV, with which the phonons were calculated, can hide a weak charge-density wave. For the sums over the Fermi surface, the phonons and their coupling were interpolated onto a much denser mesh.", "Our own script gets the gap at 0 K, which is Δ and not 2Δ, from the isotropic transition by Mitrović's fit, the coherence length from that gap, and the penetration depth from λ and the plasma energy, as means over directions for a crystal without defects."], "caution": "Some of these results are doubtful; see the notes after them.", "structure": {"cell": {"a": 6.119, "b": 8.616, "c": 3.04}, "sites": [["Ti", "4g", 0.2623, 0, 0], ["Ti", "4j", 0, 0.2527, 0.5], ["C", "2c", 0.5, 0, 0.5], ["C", "4e", 0.25, 0.25, 0], ["O", "2d", 0, 0, 0.5]], "relaxed_in": "r²SCAN", "starting_structure": "a calculated one from the Alexandria database"}, "values": {"electron_phonon_coupling_lambda": 0.37, "lambda_by_the_element_that_moves": {"Ti": 0.22, "C": 0.11, "O": 0.04}, "three_lowest_branches_share_of_lambda_percent": 21, "most_strongly_coupled_share_of_the_zone_that_gives_half_of_lambda_percent": 44, "superconducting_temperature_K": 0.46, "superconducting_temperature_at_other_mu_star_K": {"0.10": 1.2, "0.16": 0.12}, "superconducting_temperature_anisotropic_K": 0.63, "superconducting_temperature_by_mcmillans_formula_K": 0.53, "superconducting_temperature_by_allen_and_dynes_formula_K": 0.54, "superconducting_gap_meV": 0.069, "london_penetration_depth_nm": 47, "coherence_length_nm": 1200, "sommerfeld_coefficient_with_phonon_enhancement_mJ_per_K2_per_mol_of_formula_units": 7.7, "states_of_both_spins_at_fermi_level_per_eV_per_atom": 0.3, "plasma_energy_eV": 4.9, "root_mean_square_fermi_speed_1e6_m_per_s": 0.56, "coupling_weighted_logarithmic_mean_phonon_energy_meV": 43, "coupling_weighted_root_mean_square_phonon_energy_meV": 52, "lambda_times_mean_square_phonon_energy_meV2": 990, "phonon_energy_below_which_half_of_lambda_lies_meV": 42, "highest_phonon_energy_meV": 90}, "ground_state": {"method": "r²SCAN", "program": "dft", "energy_above_hull_meV_per_atom": 6, "magnetic_order": "none"}, "notes_on_the_results": {"notes": ["The anisotropic transition temperature is from equations that let the gap vary over the Fermi surface, and follow the density of states away from the Fermi level. At a quarter of that temperature, the middle 90% of the states at the Fermi level have gaps of 0.041 to 0.130 meV, a spread of 108% of their mean. With a transition under 1 K, that spread is unsure, and isn't among the values.", "With an eighth of the points on the mesh for the Fermi surface, λ comes out within 1%, and the transition within 0.1 K. The full mesh's density of states is within 3% of the converged one. The phonons' own mesh wasn't refined.", "A run warned that the anisotropic equations gave gaps of both signs. An assumed μ* can then stand for too little repulsion, so their transition temperature may be too high."]}, "run_times": {"this_property": ["r²SCAN single point, 2 runs (8 atoms): 3 s (120 k-points) and 8 s (1,024 k-points) on 4 vCPUs (AMD EPYC).", "r²SCAN relaxation (8 atoms, 432 k-points, 4 steps): 5 s on 16 vCPUs (AMD EPYC).", "r²SCAN DFPT electron–phonon coupling with its ground state, Boltzmann resistivity and Eliashberg equations (8 atoms, 432 k-points, 16-point q-mesh, 5,488-point fine k- and q-mesh): 15 min on 60 vCPUs (Intel Xeon).", "Together these used 15 vCPU-hours."]}}